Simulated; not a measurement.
{"formula": "K2Ca2(SO4)3", "space_group": "P2_13", "property": "spin–orbit splittings at the band edges", "method": {"name": "r²SCAN with spin–orbit coupling", "program": "dft", "known_error": "In our tests on 11 semiconductors with no atom heavier than tellurium, r²SCAN's split-off energies were typically 5% under the measured ones (in Carrier and Wei, arXiv:cond-mat/0403409), while its gaps are usually too narrow, and its spin splittings have had only one test against measurement (Sakano et al., arXiv:1205.3005)."}, "notes": ["The bands, and so the gap, were made self-consistent with spin–orbit coupling, with no atom moved.", "Coordinates of k are in the reciprocal axes of the conventional cell.", "The remaining notes are on the crystal's structure and ground state.", "A real form can lie above another if it is made at high pressure or temperature. DFT can also misrank two forms, as r²SCAN puts rutile above anatase, and hcp Co above bcc.", "The gap in r²SCAN is typically 20 to 30% too narrow, by our tests."], "caution": "The crystal's structure or ground state is in some doubt; see the notes after the results.", "values": {"r²SCAN_gap_without_the_coupling_eV": 6.11, "r²SCAN_gap_with_the_coupling_eV": 6.11, "valence_top_at": "near k = (0.08, 0, 0)", "conduction_bottom_at": "Γ", "valence_spin_splitting_meV": 2, "conduction_spin_splitting_meV": 0, "conduction_spin_splitting_coefficient_α_eV_Å": "under 0.05"}, "structure": {"cell": {"a": 10.48}, "sites": [["K", "4a", 0.0515, 0.0515, 0.0515], ["K", "4a", 0.8115, 0.8115, 0.8115], ["Ca", "4a", 0.3274, 0.3274, 0.3274], ["Ca", "4a", 0.5866, 0.5866, 0.5866], ["S", "12b", 0.0069, 0.2298, 0.374], ["O", "12b", 0.0156, 0.1028, 0.3125], ["O", "12b", 0.0215, 0.0873, 0.7248], ["O", "12b", 0.0373, 0.8259, 0.219], ["O", "12b", 0.0752, 0.8668, 0.7675]], "relaxed_in": "r²SCAN", "starting_structure": "a measured one from the Crystallography Open Database"}, "ground_state": {"method": "r²SCAN", "program": "dft", "energy_above_hull_meV_per_atom": 16, "magnetic_order": "none"}, "notes_on_the_results": {"notes": ["Without the coupling, the valence edge at Γ is a threefold level. With it, the second pair of levels there lies under 1 meV lower than the first, and the third 5.5 meV lower. The closest fit to one threefold level has a split-off energy of 5.5 meV. That doesn't count as a value, since without the coupling another level lies only 95 meV beyond it, and may be among those pairs.", "Without the coupling, the conduction edge isn't a threefold level that lies clear of the other bands, so it gets no split-off energy.", "Spins at the valence edge: the band's two branches lie 1.7 meV apart. The edge lies 0.050 Å⁻¹ from Γ, where time reversal makes them meet, and 1.5 meV higher than the band there. At Γ the level is fourfold, or nearly, so no one linear coefficient describes it.", "Spins at the conduction edge: the band's two branches lie within 1 meV of each other. Near Γ they have no splitting that is linear in k, or one with a coefficient under 0.05 eV Å.", "The remaining notes are on the crystal's structure and ground state.", "Another structure of this formula, one from the Materials Project in space group P2_12_12_1, lies 10 meV per atom below the crystal."]}, "run_times": {"this_property": ["r²SCAN+SOC single point with band energies (76 atoms, 3×3×3 k-mesh, with a search for the band edges over many further k-points): 9.6 min on 16 vCPUs (AMD EPYC)."]}}